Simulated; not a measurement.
{"subject": "Diffusion of one Ga adatom on Ir(111)", "series": ["Adatoms on Ir(111), in which the adatom changes", "Ga adatoms on metals' close-packed faces, in which the substrate's metal changes"], "substrate": "The cell has Ir₆₄ and one adatom, in 10.84 × 10.84 Å at 60°, and is 22.1 Å high. It was cut from the fcc crystal (a = 3.834 Å in r²SCAN+rVV10), with close-packed rows along x, and its lowest 32 atoms are held. The clean slab was relaxed in each semilocal method, also from one random shake, which found nothing lower by over 0.02 eV. No other reconstruction was tried, whatever the real face does.", "method": {"r²SCAN+rVV10": "Plane-wave PAW in the DFT code, with a cutoff of 570 eV (the middle of a smooth one), 3 × 3 k-points centred on Γ, Gaussian smearing of 0.15 eV extrapolated to zero, and a dipole correction. Sites and saddles were run without spin, unless a test of each found a lower magnetic state. Each site and saddle is converged to 0.03 eV/Å on DFT's own forces, and each saddle's DFT curvature along its path is negative or nearly zero, unless a doubt says otherwise. Forces had an SCF tolerance of 1e-6 eV an atom, which is looser than the default. Each energy had the default, and the program's search for lower electronic states.", "PBEsol": "Converged in the same way at its own lattice constant (-0.1%), with a cutoff of 420 eV. Its points began at r²SCAN+rVV10's, and it had no search of its own for other sites or paths.", "RPBE": "Converged in the same way at its own lattice constant (+1.4%), with a cutoff of 420 eV. Its points began at r²SCAN+rVV10's, and it had no search of its own for other sites or paths.", "search": "The learned potential PET-MAD-S v1.6.0 and then PET-OMAD-S v1.0.0, corrected to this case's 12 r²SCAN+rVV10 points, proposed the structures. From 6 unlike places it found 2 sites and traced 2 paths between sites, and 4 exchanges with one surface atom, of which DFT followed the lowest if it came within about 0.6 eV of the hops. Every energy here is DFT's, but which sites a saddle joins, and the stability of each point in other directions, rest on that corrected potential. An exchange that DFT didn't follow can still end far below the adatom's lowest site.", "left_out": "The energies have no zero-point or thermal part, and no spin–orbit coupling. The cell is neutral, and the surface has no defects but those named."}, "known_errors": ["Against 87 measured barriers on flat faces, mostly of metals, r²SCAN+rVV10's median error is 26% (0.08 eV), more often too high than too low, which misses our mark of 20%. Between cases that share an adatom or a substrate and differ by over 0.1 eV, it has the right order in 169 of 186 pairs, with a mean error of 47% of the mean difference. The measurements have errors too, and those of different laboratories sometimes differ severalfold. On the 67 that all three have, the median errors are 25% in r²SCAN+rVV10, 26% in PBEsol and 19% in RPBE.", "Against 26 measured adsorption energies of metal atoms, nearly all on metals, r²SCAN+rVV10's median error is 26% (0.53 eV; always guessing the measured median gives 15%), and it binds too strongly in 21. That misses our mark of 10%.", "A harder search from other starts, begun on another potential, was made for 24 random cases of this sort. It changed none of 31 barriers by over 0.03 eV, and 2 more had a value in only one of the searches. Rearranged structures are only met by chance, and it met one over 0.1 eV below the usual search's lowest in 1 of those cases. In one its lowest site was 1.6 eV (20%) higher.", "In 15 random cases on flat metals, two more layers with a finer k-mesh and more vacuum changed barriers by a mean of 0.01 eV (2% of their mean size) and at most 0.03 eV, and adsorption energies by a mean of 0.04 eV (1% or less of their mean size) and at most 0.14 eV. In 1 case the larger cell gave no barrier. In one more the two cells' lowest sites were unlike structures, 2.8 eV apart.", "In 11 random cases on flat metals, a wider cell changed barriers by a mean of 0.01 eV (3% of their mean size) and at most 0.07 eV, and adsorption energies by a mean of 0.04 eV (1% of their mean size) and at most 0.11 eV. In one more the two cells' lowest sites were unlike structures, 1.1 eV apart."], "meanings": "An adsorption energy is from the clean slab and the free atom, and is negative where the atom binds. A barrier for hopping is the highest saddle on the lowest route that was found from the adatom's lowest site to a copy of it, less that site's energy. A structure counts as rearranged, and not as a site, if an atom of the slab has left its place, or if the adatom lies over 2 Å below where it would touch the slab from above (by covalent radii).", "energies_eV": {"barrier for hopping, in the easiest direction": {"r²SCAN+rVV10": 0.151, "PBEsol": 0.144, "RPBE": 0.093}, "adsorption energy": {"r²SCAN+rVV10": -4.014, "PBEsol": -3.989, "RPBE": -3.152}}, "agreement_between_methods": ["The barrier for hopping spans 0.058 eV among these 3 methods, or 45% of their mean size.", "The adsorption energy spans 0.862 eV among these 3 methods, or 23% of their mean size.", "They agree on the sign of each energy that more than one of them gives."], "rates_per_second": {"about": "At 25, 100, 250 and 400 °C, for crossing one copy of that saddle from the site that its barrier counts from, by transition-state theory with no tunnelling or recrossing. Every method takes r²SCAN+rVV10's prefactors, which treat the adatom alone, on a held slab, as a quantum harmonic oscillator. The prefactors haven't been checked against measurements, and an error of 0.1 eV in a barrier changes a rate 49-fold at 25 °C and 5.6-fold at 400 °C.", "hopping, in the easiest direction": {"prefactor": "2.5e12, 2.5e12, 2.5e12, 2.5e12 (from vibrations of 3.0, 3.0 and 5.4 THz at the site, and 3.6 and 5.2 THz across the saddle)", "note": "The barrier is under 3 kT from 100 °C in RPBE, and from 400 °C in r²SCAN+rVV10 and PBEsol. The motion is then no longer by separate hops, and the rate is only a scale.", "r²SCAN+rVV10": "7.1e9, 2.3e10, 8.8e10, 1.9e11", "PBEsol": "9.3e9, 2.9e10, 1.0e11, 2.1e11", "RPBE": "6.8e10, 1.4e11, 3.2e11, 5.1e11", "fastest_over_slowest": "9.6, 6.1, 3.6, 2.7"}}, "routes_in_r²SCAN+rVV10": {"barrier for hopping, in the easiest direction": "Routes of this height span the whole plane. On the corrected potential one of them has 2 moves, of 1.6 and 1.6 Å, and advances by (-2.7, 0.0) Å."}, "sites_and_saddles_in_r²SCAN+rVV10": {"lowest site": {"place": "an hcp hollow (above an atom of the second layer)", "nearest_neighbours_A": "3 Ir at 2.50", "height_over_the_clean_slab's_outermost_atom_A": 1.93, "most_displaced_atom_of_the_slab": "Ir, by 0.09 Å", "adatom's_Bader_charge_e": 0.53, "adatom's_Hirshfeld_moment_muB": 0.0, "change_in_the_work_function_eV": -0.33, "atoms_around_the_adatom_A": "Ga 0.00 0.00 0.00; Ir 1.42 0.82 -1.89; Ir -1.43 0.82 -1.89; Ir 0.00 -1.65 -1.89; Ir 2.73 -1.58 -1.93; Ir 0.00 3.15 -1.93; Ir -2.73 -1.58 -1.93; Ir 0.00 0.00 -4.08"}, "saddle of the hop": {"energy_over_the_lowest_site_eV": 0.151, "place": "a bridge", "nearest_neighbours_A": "2 Ir at 2.46", "height_over_the_clean_slab's_outermost_atom_A": 2.05, "most_displaced_atom_of_the_slab": "Ir, by 0.08 Å", "adatom's_Bader_charge_e": 0.5, "adatom's_Hirshfeld_moment_muB": 0.0, "change_in_the_work_function_eV": -0.32, "adatom's_rough_share_of_the_motion_along_the_path": 0.98, "atoms_around_the_adatom_A": "Ga 0.00 0.00 0.00; Ir 0.65 1.26 -2.01; Ir -0.77 -1.19 -2.01; Ir 1.97 -1.14 -2.03; Ir -2.13 1.23 -2.04; Ir 0.61 -3.50 -2.06; Ir 3.34 1.22 -2.06; Ir -3.47 -1.13 -2.06; Ir -0.75 3.57 -2.06"}, "other site 1": {"energy_over_the_lowest_site_eV": 0.07, "place": "an fcc hollow (above no atom of the second layer)", "nearest_neighbours_A": "3 Ir at 2.52", "height_over_the_clean_slab's_outermost_atom_A": 2.0, "most_displaced_atom_of_the_slab": "Ir, by 0.06 Å", "adatom's_Bader_charge_e": 0.51, "adatom's_Hirshfeld_moment_muB": 0.0, "change_in_the_work_function_eV": -0.31, "atoms_around_the_adatom_A": "Ga 0.00 0.00 0.00; Ir -1.39 -0.80 -1.95; Ir 0.00 1.60 -1.95; Ir 1.39 -0.80 -1.95; Ir -2.73 1.58 -1.99; Ir 0.00 -3.16 -1.99; Ir 2.73 1.58 -2.00"}}, "clean_surface": {"work_function_eV": {"r²SCAN+rVV10": 5.57, "PBEsol": 5.57, "RPBE": 5.31}, "top_layer's_d_band_centre_from_the_Fermi_level_eV": {"r²SCAN+rVV10": {"Ir": -2.32}}}, "free_atom": {"moment_muB": {"r²SCAN+rVV10": 1.0, "PBEsol": 1.0, "RPBE": 1.0}}, "run_times": ["r²SCAN+rVV10 relaxation of a bulk metal in the DFT code (1 atoms): 12 s on 8 vCPUs (AMD EPYC).", "r²SCAN+rVV10 relaxation of a clean slab (64 atoms): 551 s on 16 vCPUs (AMD EPYC).", "search for sites and paths on the learned potential PET-MAD-S v1.6.0 (65 atoms): 140 s on 8 vCPUs (AMD EPYC).", "r²SCAN+rVV10 single points that steer the search in the DFT code, 2 runs (65 atoms): 16 to 19 s each on one H100.", "search for sites and paths on the learned potential PET-OMAD-S v1.0.0, corrected to the DFT points so far, 2 runs (65 atoms): 112 to 179 s each on 8 vCPUs (AMD EPYC).", "r²SCAN+rVV10 points that settle a minimum, and its search for lower states, in the DFT code, 2 runs (65 atoms): 44 to 82 s each on one H100.", "r²SCAN+rVV10 points that settle a saddle, and its search for lower states, in the DFT code (65 atoms): 50 s on one H100.", "r²SCAN+rVV10 single point of a clean slab, with the search for lower states, in the DFT code (64 atoms): 474 s on 16 vCPUs (AMD EPYC).", "r²SCAN+rVV10 states of a free atom in the DFT code (1 atoms): 394 s on 8 vCPUs (Intel Xeon).", "r²SCAN+rVV10 single points for the adatom's vibrations in the DFT code, 2 runs (65 atoms): 25 to 35 s each on one H100.", "PBEsol relaxation of a bulk metal in the DFT code (1 atoms): 8 s on 8 vCPUs (AMD EPYC).", "PBEsol relaxation of a clean slab, 2 runs (64 atoms): 17 to 185 s each on 16 vCPUs (AMD EPYC).", "PBEsol single point of a clean slab, with the search for lower states, in the DFT code (64 atoms): 175 s on 16 vCPUs (AMD EPYC).", "PBEsol states of a free atom in the DFT code (1 atoms): 41 s on 8 vCPUs (AMD EPYC).", "PBEsol points that settle a minimum, and its search for lower states, in the DFT code, 2 runs (65 atoms): 37 to 38 s each on one H100.", "PBEsol points that settle a saddle, and its search for lower states, in the DFT code (65 atoms): 36 s on one H100.", "RPBE relaxation of a bulk metal in the DFT code (1 atoms): 9 s on 8 vCPUs (AMD EPYC).", "RPBE relaxation of a clean slab, 2 runs (64 atoms): 16 to 190 s each on 16 vCPUs (AMD EPYC).", "RPBE single point of a clean slab, with the search for lower states, in the DFT code (64 atoms): 210 s on 16 vCPUs (AMD EPYC).", "RPBE states of a free atom in the DFT code (1 atoms): 42 s on 8 vCPUs (AMD EPYC).", "RPBE points that settle a minimum, and its search for lower states, in the DFT code, 2 runs (65 atoms): 28 to 35 s each on one H100.", "RPBE points that settle a saddle, and its search for lower states, in the DFT code (65 atoms): 39 s on one H100."]}